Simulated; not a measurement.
{"property": "XPS core-level shifts at a defect", "host": "silicon", "formula": "Si", "space_group": "Fd-3m", "defect": "Ga on a site of Si next to Zn on a site of Si", "symbol": "Ga_Si–Zn_Si(-1)", "charge": -1, "series": ["Core-level shifts of Ga in silicon", "Core-level shifts of Zn in silicon", "Core-level shifts of the host's atoms around a guest on a site of Si next to Zn on a site of Si in silicon"], "method": "Every value is calculated by DFT, and not measured, in the plane-wave PAW program VASP 6.6.1. The cell has 216 sites, on a lattice from r²SCAN in our DFT code, with one mean-value k-point, a cutoff of 410 eV, a finer grid for the density than usual and the PAW files Ga_d_GW, Si_GW and Zn. The start is the lowest state of this charge in an earlier search of many sites, shapes and spins, in r²SCAN and HSE06. Its relaxation is in the meta-GGA r²SCAN, as a closed shell. That state's bonds, charges and core levels are used to choose at most three atoms, within 5.5 Å of the defect. On that structure, r²SCAN, the screened hybrid HSE06 and the GGA PBEsol give each one's binding energy as the difference of two total energies (ΔSCF), without and with a whole core hole. Its electron leaves the cell, the valence electrons relax, and the atoms and the other core electrons are held. The hole has no spin, and there is no spin–orbit coupling. Such an energy holds a constant of the PAW file, so only its shift is given, from a reference in the same supercell. Our own code aligns each cell with the perfect one by its far atoms' core levels, and takes out the potential of a charged defect's images, as Kumagai and Oba's point charges (Phys. Rev. B 89, 195205) in the crystal's calculated static permittivity. The warm-ups start from neutral atoms' density, which in a charged cell draws a harmless warning from VASP's mixer (BRMIX).", "definitions": "A positive shift is to a higher binding energy. It's that between two peaks of one sample, with one Fermi level, in the limit of few defects. A defect that moves the Fermi level also moves all the peaks together, which isn't counted. A charged defect's own potential is counted, with no screening by free carriers or by a nearby defect of the other sign. The initial-state part is from the Kohn–Sham core level in the ground state, and the screening part is the rest, which is negative where the electrons screen the hole better than at the reference. The final state is the one that an SCF with a closed shell reached, and there are no satellites, widths or intensities. Few atoms lie beside a dilute defect, so a shift doesn't show that its peak could be seen. A small v is a vacancy.", "lab_check": "This method missed its lab check, whose mark was a mean miss of 25%. On 36 shifts of a host's atom with one or two known bonds changed, r²SCAN's mean miss was 0.63 eV, or 56% of the measured shifts' mean size (59% in HSE06 and 52% in PBEsol). Of the 34 that were measured at 0.3 eV or more, it gave 33 the right sign and 1 almost no shift, but it gave the smaller shift of Si–H in silicon the wrong sign. All are lines of O, C, Si, Ge or As, so no metal's line was checked, and none was measured at a lone defect in a bulk crystal. They are of the same bond at a surface, at an interface or in a film, where its strain, screening and charge differ. Our shift was too large in 13 of the 14 where our defect was charged (mostly O–H), and too small in 15 of the 22 where it was neutral. On 6 shifts between two forms of a guest, mostly in heavily doped or implanted samples, r²SCAN's mean miss was 2.55 eV (89%), with every sign right. Most of that miss is from two shifts in SiO₂ between forms of opposite charge, which it made about 2.5 times too large.", "known_error": "In our tests in r²SCAN, a cell about twice as large moved 35 shifts at 16 charged defects by a mean 0.02 eV (1.5% of their mean size) and at most 0.08, and 12 shifts at 6 neutral ones by a mean 0.04 eV (6%) and at most 0.15, at a deep defect in silicon. A cutoff of 600 eV with harder PAW files for the light elements moved 20 shifts by a mean 0.01 eV (0.7%). Like atoms' core levels in the perfect cells differ by up to 0.04 eV, and mostly by under 0.01, so a shift of under 0.1 eV means little. Searching 61 defects again, with three times the random moves, found a lower state at 7 of their 183 stable charges (4%).", "notes": ["With one k-point, atoms that should be alike beside a deep defect in silicon can differ in their places and shifts, and the most shifted of them is the one given. ", "In our tests on a few gas molecules, the frozen core of this PAW file for Si made Si 2p shifts about 10% larger than all-electron ΔSCF's in PySCF with bonds to F or Cl, and about 20% with bonds to O."], "lines": [{"line": "Ga 2p", "atom": "Ga1", "which": "the defect's own Ga", "neighbours_in_r²SCAN": "3 Si at 2.37 Å and 1 Zn at 2.88 Å", "against": "the line of Ga_Si(-1) in the same crystal", "note": "With the hole the far atoms feel only part of the charge that they do of a hole in the perfect crystal (62% in r²SCAN, 74% in HSE06 and 57% in PBEsol). So some charge may have fallen towards that hole, or another final state may lie close by, and this shift is less sure.", "shift_eV": {"r²SCAN": 0.73, "HSE06": 0.89, "PBEsol": 0.59}, "agreement_between_methods": "The three methods agree on the sign. They span 0.30 eV, or 41% of their mean size.", "parts_in_r²SCAN_eV": {"initial_state": 0.78, "screening": -0.05}, "alignment_and_images_included_in_r²SCAN_eV": -0.02, "reference_sites_in_r²SCAN": [{"neighbours": "4 Si at 2.38 Å"}]}, {"line": "Zn 2p", "atom": "Zn2", "which": "the defect's own Zn", "neighbours_in_r²SCAN": "3 Si at 2.32 Å and 1 Ga at 2.88 Å", "against": "the line of Zn_Si(-2) in the same crystal", "shift_eV": {"r²SCAN": 0.94, "HSE06": 1.04, "PBEsol": 0.78}, "agreement_between_methods": "The three methods agree on the sign. They span 0.26 eV, or 28% of their mean size.", "parts_in_r²SCAN_eV": {"initial_state": 0.69, "screening": 0.25}, "alignment_and_images_included_in_r²SCAN_eV": 0.21, "reference_sites_in_r²SCAN": [{"neighbours": "4 Si at 2.34 Å"}]}, {"line": "Si 2p", "atom": "Si3", "which": "the Si whose bonds the defect changes most, or one of several such, which is on or near a site of its own, 2.3 Å from the nearest part of the defect", "neighbours_in_r²SCAN": "1 Zn at 2.32 Å and 3 Si at 2.33 to 2.36 Å", "against": "the line of Si in the perfect crystal", "shift_eV": {"r²SCAN": -0.89, "HSE06": -0.91, "PBEsol": -0.82}, "agreement_between_methods": "The three methods agree on the sign. They span 0.09 eV, or 10% of their mean size.", "parts_in_r²SCAN_eV": {"initial_state": -0.85, "screening": -0.04}, "alignment_and_images_included_in_r²SCAN_eV": -0.24, "reference_sites_in_r²SCAN": [{"neighbours": "4 Si at 2.36 Å"}]}], "structure_in_r²SCAN": {"shape": "One Ga lies on a 4-fold site of Si, with 3 Si at 2.37 Å and 1 Zn at 2.88 Å. One Zn lies 0.30 Å from a 4-fold site of Si, with 3 Si at 2.32 Å and 1 Ga at 2.88 Å. Those two atoms are 2.88 Å apart.", "largest_force_eV_per_Å": 0.03, "triplet_above_the_closed_shell_at_this_structure_and_k_point_eV": 0.8, "nearest_and_most_shifted_atoms": {"columns": "atom, x, y and z (Å from the defect's middle), and initial-state shift (eV; Ga 2p, Si 2p and Zn 2p) from its own site in the perfect crystal, or for one of the defect's own atoms from its reference", "rows": ["Ga1 -0.832 0.828 0.832 +0.78", "Zn2 0.832 -0.828 -0.831 +0.69", "Si3 2.016 0.782 -2.016 -0.85", "Si4 2.010 -2.003 0.792 -0.81", "Si5 -0.792 -2.003 -2.010 -0.81", "Si6 -2.075 -0.755 2.076 -0.45", "Si7 -2.068 2.069 -0.763 -0.43", "Si8 0.763 2.069 2.068 -0.43", "Si9 0.616 -3.353 -3.357 -0.23", "Si10 3.358 -3.353 -0.615 -0.23", "Si11 3.364 -0.612 -3.364 -0.27", "Si12 -3.407 3.409 0.672 -0.11", "Si13 -0.672 3.409 3.408 -0.11", "Si14 -3.413 0.672 3.413 -0.14", "Si15 3.409 2.091 -0.678 -0.38", "Si16 0.678 2.091 -3.409 -0.38"]}, "references": {"Ga_Si(-1)": "One Ga lies on a 4-fold site of Si, with 4 Si at 2.38 Å.", "Zn_Si(-2)": "One Zn lies on a 4-fold site of Si, with 4 Si at 2.34 Å."}, "primitive_cell_Å": ["0.0000 2.7221 -2.7221", "-2.7221 -2.7221 0.0000", "0.0000 2.7221 2.7221"], "supercell_matrix": [[-3, -6, -3], [-3, 0, 3], [-3, 0, -3]], "nearest_image_Å": 16.3}, "run_times": ["r²SCAN relaxation in VASP, with core levels and a triplet's single point, 3 runs (216 atoms): 1,390 to 1,855 s each on 16 vCPUs (AMD EPYC, Intel Xeon).", "r²SCAN relaxation of the perfect cell in VASP, with core levels (216 atoms): 643 s on 16 vCPUs (AMD EPYC).", "r²SCAN single point in VASP, and its Bader charges in critic2 (216 atoms): 1,472 s on 16 vCPUs (AMD EPYC).", "r²SCAN single points without a core hole and with each, in VASP, from a semilocal warm-up, 4 runs (216 atoms): 589 to 3,398 s each on 16 vCPUs (AMD EPYC, Intel Xeon).", "HSE06 single point without a core hole, in VASP, from a semilocal warm-up, 4 runs (216 atoms): 1,165 to 1,860 s each on 16 vCPUs (AMD EPYC, Intel Xeon).", "HSE06 single point with a core hole, in VASP, from a semilocal warm-up, 6 runs (216 atoms): 1,392 to 2,173 s each on 16 vCPUs (AMD EPYC, Intel Xeon).", "PBEsol single points without a core hole and with each, in VASP, from a semilocal warm-up, 4 runs (216 atoms): 281 to 1,269 s each on 16 vCPUs (AMD EPYC, Intel Xeon).", "PBEsol single point without a core hole, in VASP, from a semilocal warm-up (216 atoms): 143 s on 16 vCPUs (Intel Xeon)."]}